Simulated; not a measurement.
{"formula": "La5Co4", "space_group": "C2/m", "property": "relaxed structure and formation energy", "method": {"name": "r²SCAN", "program": "dft", "known_error": "On magnetic metals in our tests, it missed measured formation enthalpies by 0.08 eV per atom and volumes by 2% on average. Its competing phases and elements may have used any of our builds. Put on one zero, their energies agreed within 0.13 meV per atom in nine of ten, but about one magnetic run in fifty ended in another state."}, "notes": ["A learned potential took the relaxation's first steps, and DFT finished it. No distortion of lower symmetry was looked for, except any that an order of spins or orbitals brings, so the crystal may be unstable against one.", "The hull is built from a list of measured and predicted phases of these elements, in the same method. Most of those were relaxed by a learned potential and then loosely by DFT, which in a few left the potential's cell as it was.", "In our tests the cohesive energies of 22 transition metals missed by 0.4 eV per atom on average, and a compound carries its elements' errors in proportion.", "The states at the Fermi level are averaged over about 0.1 eV.", "A label such as La1 counts that element's sites, in the structure's order.", "The formation energy is relative to double hcp La and ferromagnetic fcc Co (lower in r²SCAN than its usual form).", "r²SCAN puts the magnetic metals Cr, Fe and Co too low in energy beside many of their compounds, so one that has been made can seem unstable, most of all where that element is among its competing phases. In our tests, the formation energies of CoSb, Co₂P, Zr₂Co, HfCo₂, FeGe, FeSi and Cr₃Si lay about 0.1 to 0.2 eV per atom above measured ones, but those of Pt's alloys with Cr or Fe (CrPt₃, FePt, FePt₃ and Fe₃Pt) lay about as far below.", "r²SCAN can give a metal moments that are too large, or that the real one lacks, and can choose the wrong order."], "caution": "Some of these results are doubtful; see the notes after them.", "values": {"formation_energy_eV_per_atom": 0.054, "energy_above_hull_meV_per_atom": 121, "cohesive_energy_eV_per_atom": 4.23, "band_gap_eV": 0.0, "states_at_fermi_level_per_eV_per_atom": 0.75, "unenhanced_sommerfeld_coefficient_mJ_per_K2_per_mol_of_atoms": 1.76, "density_g_per_cm3": 6.73, "volume_Å3_per_atom": 25.5, "magnetic_order": "antiferromagnetic", "kind_of_order_is_decided_in_this_method": true, "net_moment_μB_per_formula_unit": 0.0, "dimensions_of_bonding": 3, "is_polar": false, "nearest_neighbours_Å": {"Co–Co": 2.24, "La–Co": 2.9}, "neighbours": {"La1": "4 Co at 2.90 Å and 8 La (2 at 3.71, 2 at 3.75 and 4 at 3.78 Å)", "La2": "6 Co (2 at 2.95, 2 at 3.04 and 2 at 3.07 Å) and 10 La at 3.71 to 4.07 Å [1 more Co at 3.92 Å]", "La3": "6 Co (4 at 2.92 to 3.06 and 2 at 3.73 to 3.96 Å) and 11 La at 3.75 to 4.07 Å", "Co1": "2 Co at 2.24 and 2.28 Å (126° apart) and 6 La (2 at 2.95, 2 at 3.06 and 2 at 3.07 Å)", "Co2": "1 Co at 2.24 Å and 7 La (6 at 2.90 to 3.04 and 1 at 3.73 Å)"}, "lowest_mixture_of_other_formulas": [{"formula": "LaCo", "space_group": "P6_3/mmc", "share_of_atoms": 0.815, "formation_energy_eV_per_atom": -0.07, "structure_is_from": "our own calculations"}, {"formula": "La4Co", "space_group": "I4_1/amd", "share_of_atoms": 0.185, "formation_energy_eV_per_atom": -0.05, "structure_is_from": "Alexandria"}], "energy_above_that_mixture_meV_per_atom": 121}, "structure": {"cell": {"a": 12.201, "b": 3.973, "c": 10.079, "beta": 110.08}, "sites": [["La", "2a", 0, 0, 0], ["La", "4i", 0.1059, 0, 0.3924], ["La", "4i", 0.225, 0, 0.8227], ["Co", "4i", 0.4272, 0, 0.3927], ["Co", "4i", 0.4521, 0, 0.1824]], "relaxed_in": "r²SCAN", "before_relaxation": {"source": "a calculated one from the Alexandria database", "space_group": "C2/m", "cell": {"a": 11.871, "b": 3.868, "c": 9.991, "beta": 109.47}, "sites": [["La", "2a", 0, 0, 0], ["La", "4i", 0.1095, 0, 0.3991], ["La", "4i", 0.2171, 0, 0.8072], ["Co", "4i", 0.4056, 0, 0.3842], ["Co", "4i", 0.4916, 0, 0.197]]}}, "notes_on_the_results": {"notes": ["The crystal's relaxation moved far from the starting structure.", "Another structure of this formula, one built by analogy with a form of La₅Rh₄, in space group Pnma, lies 6 meV per atom above the crystal.", "In its magnetic order, a distortion strains the crystal by up to 0.7% and shifts atoms by up to 0.04 Å, which is averaged out in the structure that is given."]}, "run_times": {"relaxation_and_ground_state": ["The learned potential PET-OMat, first guess at the structure, which DFT may not use (9 atoms): 9 s on 4 vCPUs (AMD EPYC).", "r²SCAN single point, 2 runs (9 atoms): 16 s (144 k-points, light settings) and 18 s (48 k-points, spin-polarised) on 4 vCPUs (AMD EPYC).", "r²SCAN single point, 31 runs (spin-polarised): from 10 s (9 atoms, 150 k-points, light settings) to 63 s (18 atoms, 72 k-points, light settings) on 16 vCPUs, summing to 14 min.", "r²SCAN relaxation, 2 runs (spin-polarised): 70 s (18 atoms, 96 k-points, 6 steps) and 1.9 min (9 atoms, 200 k-points, 12 steps) on 16 vCPUs (AMD EPYC).", "r²SCAN single point with band energies (18 atoms, 216 k-points, bands at 244 k-points, spin-polarised): 2.3 min on 16 vCPUs (AMD EPYC).", "Together these used 5.2 vCPU-hours."]}}